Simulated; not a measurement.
{"material": "amorphous Co₆₀Si₂₀Zr₁₂Mo₈", "nominal_atomic_percent": {"Co": 60.0, "Mo": 8.0, "Si": 20.0, "Zr": 12.0}, "how_its_cells_were_made": "The learned potential PET-OMat-S 1.0 cooled 4 melts of about 100 atoms (starting temperature 1900 to 2400 K) at 21 to 26 K/ps, with its pressure corrected to DFT's, to 45% of their starting temperature, and then to 300 K in a few ps. VASP, in r²SCAN at one k-point, with collinear spin from a ferromagnetic start, then relaxed each glass's atoms and volume at 0 K. So fast a quench leaves more disorder than a real glass has, and the composition may really crystallise or unmix.", "cell": "Number 3 of 4. One cell's values scatter about the glass's.", "atoms_in_the_cell": {"Co": 60, "Mo": 8, "Si": 20, "Zr": 12}, "structure": {"method": "A learned potential's quench, relaxed in r²SCAN by VASP.", "cubic_cell_side_angstrom": 10.815, "positions_angstrom": {"Co": [[5.94, 7.99, 1.13], [8.71, 0.12, 0.15], [5.61, 5.11, 6.14], [9.8, 4.83, 6.88], [7.58, 4.69, 0.69], [4.17, 7.22, 4.89], [3.37, 2.8, 5.57], [5.8, 0.99, 0.19], [4.51, 0.12, 9.25], [0.31, 7.81, 4.39], [10.1, 1.1, 5.11], [4.91, 2.49, 9.35], [6.26, 10.34, 1.96], [4.33, 9.46, 5.78], [2.27, 6.54, 3.83], [7.18, 7.59, 8.3], [1.41, 6.95, 10.08], [3.73, 4.99, 2.17], [6.8, 3.39, 7.64], [8.92, 9.18, 9.06], [2.91, 8.58, 9.2], [0.13, 5.69, 3.11], [1.89, 10.77, 9.65], [5.63, 6.64, 3.2], [5.85, 2.74, 5.06], [9.47, 10.72, 7.0], [2.98, 5.39, 6.26], [4.72, 7.2, 7.29], [7.35, 8.46, 3.21], [3.06, 1.49, 0.2], [6.69, 9.59, 10.08], [0.47, 0.78, 0.71], [1.07, 7.87, 2.14], [8.15, 2.22, 3.93], [1.93, 4.28, 4.2], [8.69, 10.6, 2.69], [2.17, 9.78, 1.18], [1.05, 5.86, 7.86], [5.49, 9.51, 7.71], [4.07, 3.95, 7.7], [5.31, 3.23, 1.0], [9.86, 2.4, 7.75], [9.11, 9.18, 4.68], [1.0, 2.21, 9.56], [0.59, 9.28, 8.23], [2.08, 0.81, 2.7], [7.87, 7.1, 10.53], [3.89, 6.67, 10.76], [2.4, 0.44, 5.55], [9.58, 7.97, 2.5], [2.58, 9.3, 3.86], [0.91, 0.82, 7.34], [8.54, 4.54, 9.18], [9.2, 4.01, 2.48], [2.93, 1.86, 8.18], [10.21, 1.65, 2.7], [8.94, 6.22, 4.27], [4.34, 9.52, 0.21], [4.39, 0.48, 4.1], [7.84, 4.32, 5.43]], "Mo": [[9.85, 6.71, 9.01], [7.88, 1.97, 1.48], [3.57, 7.79, 2.06], [0.24, 10.07, 3.11], [3.7, 2.71, 3.01], [9.56, 2.71, 10.65], [1.27, 3.4, 6.8], [10.16, 3.63, 4.74]], "Si": [[8.12, 2.12, 6.21], [5.23, 7.97, 9.49], [0.4, 9.85, 5.68], [5.95, 1.65, 2.92], [3.17, 6.21, 8.54], [1.91, 5.92, 1.35], [10.24, 0.44, 9.2], [0.02, 4.22, 8.98], [1.32, 2.09, 4.37], [4.17, 4.86, 4.41], [2.99, 10.32, 7.59], [7.65, 9.48, 7.16], [8.05, 8.99, 1.03], [5.54, 5.66, 1.08], [5.15, 9.02, 3.6], [6.99, 3.05, 10.14], [4.07, 0.21, 1.87], [0.66, 5.75, 5.53], [7.73, 5.64, 7.3], [7.77, 6.51, 2.08]], "Zr": [[6.6, 4.29, 3.19], [10.71, 8.99, 0.09], [2.82, 4.1, 10.19], [1.06, 3.26, 1.78], [5.78, 5.3, 9.21], [9.72, 7.69, 6.67], [7.06, 10.74, 4.81], [2.2, 7.93, 6.47], [7.54, 0.88, 8.75], [6.67, 7.53, 5.55], [5.06, 1.27, 6.84], [10.09, 5.7, 0.61]]}}, "density": {"method": "The volume that VASP's r²SCAN gave after the learned potential's quench.", "known_error": "Against 31 measured amorphous metals it was 3% high on average, and its root-mean-square error in a change was 9%.", "g_per_cm3": 7.82}}